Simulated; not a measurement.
{"formula": "Nb3Cr3N", "space_group": "Fd-3m", "property": "vacancy", "of": {"defect": "Nb vacancy", "charge": 0}, "method": {"name": "r²SCAN supercell, relaxed in a fixed cell", "program": "dft", "known_error": "In 25 pure metals the vacancy's energy was 0.3 eV from the measured one on average and up to 1.1 eV off; no alloy or metallic compound was checked, and of magnetic compounds only two oxides, whose O vacancies were 0.3 and 0.9 eV too high."}, "notes": ["It is in a ferrimagnetic supercell of 56 atoms that repeats every 8.1 Å.", "The remaining notes are on the crystal's structure and ground state.", "r²SCAN can give a metal moments that are too large, or that the real one lacks, and can choose the wrong order.", "r²SCAN puts the magnetic metals Cr, Fe and Co too low in energy beside many of their compounds, so this crystal's energy above the hull may be too high."], "caution": "Some of these results are doubtful; see the notes after them.", "values": {"formation_energy_with_its_atom_put_in_its_element_eV": 3.94, "the_same_with_no_atom_moved_eV": 4.27, "element_as": "bcc Nb (space group Im-3m)", "change_of_net_moment_muB": -0.4}, "structure": {"origin_choice": 2, "cell": {"a": 11.461}, "sites": [["Nb", "48f", 0.4326, 0.125, 0.125], ["Cr", "16c", 0, 0, 0], ["Cr", "32e", 0.2039, 0.2039, 0.2039], ["N", "16d", 0.5, 0.5, 0.5]], "relaxed_in": "r²SCAN", "starting_structure": "a calculated one from the Materials Project"}, "ground_state": {"method": "r²SCAN", "program": "dft", "energy_above_hull_meV_per_atom": 107, "magnetic_order": "ferrimagnetic"}, "notes_on_the_results": {"notes": ["Relaxing moves the nearest atoms: 2 N by 0.03 Å outwards.", "A learned potential (PET-OMat) gave DFT its first guess, and found no other low minimum by pushing the atoms around this vacancy.", "The crystal lies above a mixture that has elemental Nb, so Nb's chemical potential in it may be above the element's, which would raise the energy by as much."]}, "run_times": {"this_property": ["The learned potential PET-OMat, relaxations of a supercell with a vacancy (55 atoms, 1 defect position): 33 s on 16 vCPUs (Intel Xeon).", "r²SCAN relaxation in a fixed cell, 2 runs (25 k-points, spin-polarised, 5 steps): 3.1 min (56 atoms) and 3.5 min (55 atoms) on 16 vCPUs (Intel Xeon).", "r²SCAN single point, 3 runs (spin-polarised): from 2.0 min (55 atoms, 25 k-points) to 11 min (55 atoms, 196 k-points) on 16 vCPUs (Intel Xeon), summing to 20 min.", "r²SCAN single point (28 atoms, 50 k-points, spin-polarised): 77 s on 4 vCPUs (Intel Xeon Platinum 8124M).", "Together these used 7.2 vCPU-hours.", "Its runs, timed or not, include those on the perfect crystal, but not any shared ones behind its element's energy."]}}